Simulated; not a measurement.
{"formula": "GaF3", "space_group": "R-3c", "property": "relaxed structure and ground state", "method": {"name": "PBE+D3", "program": "dft", "in_general": "The crystal is relaxed with density functional theory in a plane-wave PAW code, using PBE+D3, with spin. That is PBE, a GGA functional, with the D3(BJ) correction for dispersion forces. DFT starts from a learned potential's guess (PET-MAD or PET-OMat) where that lies near the starting structure, and from the starting structure too where the guess goes far. A few collinear magnetic orders are tried wherever a moment survives, and the relaxation keeps the starting symmetry unless such an order lowers it. All this is at 0 K, for perfectly ordered crystals, without zero-point energy, spin–orbit coupling or a Hubbard U."}, "values": {"volume_Å3_per_atom": 11.98, "density_g_per_cm3": 4.39, "formation_energy_eV_per_atom": -2.608, "band_gap_eV": 4.88, "least_direct_gap_eV": 4.9, "magnetic_order": "none"}, "structure": {"cell": {"a": 5.003, "c": 13.261}, "sites": [["Ga", "6b", 0, 0, 0], ["F", "18e", 0.3795, 0, 0.25]], "relaxed_in": "PBE+D3", "starting_structure": "a measured one from the Crystallography Open Database", "before_relaxation": {"space_group": "R-3c", "cell": {"a": 5.012, "c": 12.99}, "sites": [["Ga", "6b", 0, 0, 0], ["F", "18e", 0.3924, 0, 0.25]]}}, "measured": ["Measured at an unlisted temperature: a = 5.012 Å and c = 12.990 Å (Zeitschrift für Kristallographie - New Crystal Structures 216, 18, 2001; COD 8100893). The relaxed volume is 1.7% larger. In the measured cell, the relaxed fractional coordinates put every atom within 0.07 Å of its measured place."], "notes_on_the_results": {"notes": ["Relaxed GaF₃: space group R-3c, 8 atoms in the primitive cell, 11.98 Å³ per atom, 4.39 g/cm³", "Neighbours: Ga has 6 F at 1.92 Å [GaF₆ octahedron]. F has 2 Ga at 1.92 Å (143° apart). The shortest Ga–Ga distance is 3.64 Å.", "Formation energy: −2.608 eV per atom, from α-Ga (space group Cmce) and F₂ molecules.", "Magnetism: no moments survive from a start with parallel spins.", "Band gap (PBE+D3): 4.88 eV, indirect, from a point near k = (0.12, 0.13, 0) to Γ. The least direct gap is 4.90 eV, at Γ. Here k is in the reciprocal axes of the conventional cell."]}, "run_times": {"this_calculation": ["PBE+D3 single point, 2 runs (8 atoms): 6 s (100 k-points, spin-polarised) and 7 s (432 k-points) on 4 vCPUs.", "PBE+D3 relaxation (8 atoms, 100 k-points, 5 steps): 11 s on 4 vCPUs (Intel Xeon).", "PBE+D3 single point with band energies, 2 runs (8 atoms, 98 k-points): 1 s (bands at 11 k-points) and 4 s (bands at 66 k-points) on 4 vCPUs.", "s-dftd3, D3 dispersion energies at several volumes (8 atoms): 1 s on 4 vCPUs (AMD EPYC).", "Together these used 2.0 vCPU-minutes."]}}